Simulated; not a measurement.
{"formula": "Zr4IrGa", "space_group": "P4/mcc", "property": "magnetic ground state among collinear orders", "method": {"name": "r²SCAN", "program": "dft", "known_error": "On metals with no moment on V to Ni or in an f shell in our tests, it told rightly whether a magnet has a net moment or is an antiferromagnet in 4 of 7, gave moments to 7 of 18 that have no magnetic order, and made weak magnets' moments several times too large. Its competing phases and elements may have used any of our builds. Put on one zero, their energies agreed within 0.13 meV per atom in nine of ten, but about one magnetic run in fifty ended in another state."}, "notes": ["The moments are spins alone, and a site's is that within a sphere whose radius is about 0.4 of its atom's shortest bond.", "The values leave out spin–orbit coupling."], "caution": "Some of these results are doubtful; see the notes after them.", "structure": {"cell": {"a": 6.621, "c": 5.612}, "sites": [["Zr", "8m", 0.1573, 0.3306, 0], ["Ir", "2a", 0, 0, 0.25], ["Ga", "2c", 0.5, 0.5, 0.25]], "relaxed_in": "r²SCAN", "starting_structure": "a calculated one from the Alexandria database"}, "values": {"magnetic_order": "antiferromagnetic", "kind_of_order_is_decided_in_this_method": false, "net_moment_μB_per_formula_unit": 0.0, "site_moments_μB": {"Zr": [0.17, -0.17]}, "list_of_orders": [{"order": "the ground state's order (spins opposed in all of the Zr–Zr pairs at 3.43 Å)", "energy_meV_per_magnetic_atom": -2.7}, {"order": "parallel spins (0.1 μB on Zr)", "energy_meV_per_magnetic_atom": 0}]}, "ground_state": {"method": "r²SCAN", "program": "dft", "energy_above_hull_meV_per_atom": 42}, "notes_on_the_results": {"notes": ["By their coarse meshes of k-points, the list's energies can be several meV off.", "The magnetic order is undecided, since the lowest states are too close to rank with confidence. The values are for one of them. Spins are parallel out to 3.24 Å, and opposed in all of the Zr–Zr pairs at 3.43 Å and in all at 3.49 Å. DFT often gives a metal weak moments that the real one lacks, so this one's may not be real.", "This is the lowest state found from nine collinear starts. The list's distances and energies, per Zr, are from rougher runs with fewer k-points, on the structure relaxed from parallel spins. With the two compared states relaxed and with the full k-points, this state lies 2.9 meV per Zr below parallel spins."]}}